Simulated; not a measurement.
{"formula": "AgZnF3", "space_group": "R-3", "property": "electric field gradients and quadrupole couplings", "method": {"name": "r²SCAN", "program": "dft", "known_error": "In our tests on 74 crystals, 83 quadrupole couplings of various elements lay typically 10% from the measured ones, and within 25% four times in five, though small ones can be far off."}, "notes": ["The gradients are for atoms at rest. Vzz is the tensor's principal value of largest size. A coupling is the size of eQVzz/h, for the isotope's tabulated quadrupole moment Q (Stone, IAEA, INDC(NDS)-0833, 2021).", "The remaining notes are on the crystal's structure and ground state.", "r²SCAN puts Cu's and Ag's filled d levels too high, so such a compound's gap is typically 1 to 2 eV too narrow, and can close."], "structure": {"cell": {"a": 5.384, "c": 16.433}, "sites": [["Ag", "6c", 0, 0, 0.1438], ["Zn", "6c", 0, 0, 0.3402], ["F", "18f", 0.01, 0.3873, 0.9305]], "relaxed_in": "r²SCAN", "starting_structure": "a calculated one from the Alexandria database"}, "values": {"sites": {"Ag": {"Vzz_1e21_V_per_m2": -1.54, "asymmetry": 0.0}, "Zn": {"Vzz_1e21_V_per_m2": 0.53, "asymmetry": 0.0, "Vzz_axis": "along c", "isotope": "67Zn", "quadrupole_coupling_size_MHz": 1.56, "highest_NQR_line_MHz": 0.469}, "F": {"Vzz_1e21_V_per_m2": -5.44, "asymmetry": 0.39}}}, "ground_state": {"method": "r²SCAN", "program": "dft", "energy_above_hull_meV_per_atom": 27, "magnetic_order": "none"}, "notes_on_the_results": {"notes": ["The remaining notes are on the crystal's structure and ground state.", "The crystal lies 27 meV per atom above another structure of this formula, one built by analogy in space group R-3c."]}, "run_times": {"this_property": ["r²SCAN single point with electric field gradients (10 atoms, 320 k-points): 10 s on 4 vCPUs (AMD EPYC)."]}}